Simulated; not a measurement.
{"formula": "CaGa2O4", "space_group": "Pna2_1", "property": "relaxed structure and ground state", "method": {"name": "r²SCAN+D4", "program": "dft", "in_general": "The crystal is relaxed with density functional theory in a plane-wave PAW code, using r²SCAN+D4, with spin. That is r²SCAN, a meta-GGA functional, with the D4 correction for dispersion forces. DFT starts from a learned potential's guess (PET-MAD or PET-OMat) where that lies near the starting structure, and from the starting structure too where the guess goes far. A few collinear magnetic orders are tried wherever a moment survives, and the relaxation keeps the starting symmetry unless such an order lowers it. All this is at 0 K, for perfectly ordered crystals, without zero-point energy, spin–orbit coupling or a Hubbard U. D4 adds an attraction between pairs of atoms, whose strength goes by their elements, their numbers of neighbours and their estimated charges, and a term for triples. For many elements the pairs' strength can change abruptly with the number of neighbours, which put steps of up to 40 meV per atom in the energies of their measured crystals as we scaled the cells. Such steps turned up with Be, Na, Mg, K, Ca, Cr, Mn, Fe, Co, Ni, Rb, Sr, Tc, Ru, Pd, In, Sn, Cs, Ba, Eu, Re, Os, Tl and Pb, though seldom with some of them. Smaller ones, of up to about 7 meV per atom, also turned up with some of the other elements, most often Mo and W."}, "notes": ["The dispersion term of r²SCAN+D4 can change abruptly with an atom's number of neighbours. As we scaled measured crystals' cells, this put steps of up to 25 meV per atom in the energies of some with Ca. We didn't check this crystal or its elements' references for such a step. One could make its cell and energy wrong."], "values": {"volume_Å3_per_atom": 12.86, "density_g_per_cm3": 4.49, "formation_energy_eV_per_atom": -2.493, "band_gap_eV": 3.81, "least_direct_gap_eV": 3.81, "magnetic_order": "none"}, "structure": {"cell": {"a": 10.306, "b": 7.681, "c": 9.099}, "sites": [["Ca", "4a", 0.1148, 0.0008, 0], ["Ca", "4a", 0.1789, 0.492, 0.0489], ["Ga", "4a", 0.0936, 0.6864, 0.6729], ["Ga", "4a", 0.1173, 0.2834, 0.6744], ["Ga", "4a", 0.1283, 0.6917, 0.3459], ["Ga", "4a", 0.152, 0.2386, 0.3469], ["O", "4a", 0.0315, 0.4762, 0.6089], ["O", "4a", 0.0433, 0.2413, 0.8553], ["O", "4a", 0.047, 0.1703, 0.1957], ["O", "4a", 0.0928, 0.1319, 0.5174], ["O", "4a", 0.1784, 0.6593, 0.8466], ["O", "4a", 0.1972, 0.4702, 0.3193], ["O", "4a", 0.2062, 0.7447, 0.5235], ["O", "4a", 0.2029, 0.796, 0.1802]], "relaxed_in": "r²SCAN+D4", "starting_structure": "a measured one from the Crystallography Open Database", "before_relaxation": {"space_group": "Pna2_1", "cell": {"a": 10.189, "b": 7.725, "c": 9.032}, "sites": [["Ca", "4a", 0.114, 0.0009, 0], ["Ca", "4a", 0.1777, 0.4919, 0.0477], ["Ga", "4a", 0.094, 0.6867, 0.671], ["Ga", "4a", 0.1174, 0.2848, 0.6718], ["Ga", "4a", 0.1286, 0.6914, 0.3439], ["Ga", "4a", 0.1521, 0.2415, 0.3446], ["O", "4a", 0.031, 0.482, 0.6108], ["O", "4a", 0.045, 0.238, 0.8538], ["O", "4a", 0.048, 0.169, 0.1938], ["O", "4a", 0.094, 0.131, 0.5188], ["O", "4a", 0.179, 0.668, 0.8458], ["O", "4a", 0.196, 0.473, 0.3218], ["O", "4a", 0.202, 0.76, 0.5228], ["O", "4a", 0.203, 0.791, 0.1788]]}}, "measured": ["Measured at an unlisted temperature: a = 10.189 Å, b = 7.725 Å and c = 9.032 Å (Zeitschrift für anorganische und allgemeine Chemie, 1973; COD 2002270). The relaxed volume is 1.3% larger. In the measured cell, the relaxed fractional coordinates put every atom within 0.13 Å of its measured place."], "notes_on_the_results": {"notes": ["Relaxed CaGa₂O₄: space group Pna2_1, 56 atoms in the primitive cell, 12.86 Å³ per atom, 4.49 g/cm³", "Neighbours: Ca1 has 7 O (6 at 2.31 to 2.64 and 1 at 3.04 Å) [1 more O at 3.49 Å]. Ca2 has 7 O (6 at 2.25 to 2.63 and 1 at 2.96 Å) [1 more O at 3.12 Å]. Ga1, Ga2 and Ga4 have 4 O at 1.82 to 1.86 Å [GaO₄, with angles of 94 to 128°]. Ga3 has 4 O at 1.84 to 1.87 Å [GaO₄ tetrahedron, angles 97 to 129°]. O1 and O3 have 2 Ga at 1.82 to 1.83 Å (112 to 116° apart) and 1 Ca at 2.25 to 2.31 Å. O2 and O5 have 2 Ga at 1.82 to 1.85 Å (108 to 115° apart) and 2 Ca (1 at 2.25 to 2.38 and 1 at 2.96 to 3.04 Å). O4 and O8 have 2 Ga at 1.86 to 1.87 Å (109 to 114° apart) and 2 Ca at 2.38 to 2.63 Å. O6 has 2 Ga at 1.86 Å (140° apart) and 2 Ca at 2.47 and 2.55 Å. O7 has 2 Ga at 1.84 and 1.85 Å (109° apart) and 2 Ca at 2.25 and 2.64 Å. The shortest Ga–Ga distance is 2.98 Å, Ca–Ga 3.15 Å and Ca–Ca 3.86 Å.", "Formation energy: −2.493 eV per atom, from fcc Ca (space group Fm-3m), α-Ga (space group Cmce) and O₂ molecules.", "Magnetism: no moments survive from a start with parallel spins.", "Band gap (r²SCAN+D4): 3.81 eV, direct, at Γ. The valence bands are as high at a point near k = (0, 0, 0.39), to within 0.01 eV. Here k is in the reciprocal axes of the conventional cell."]}, "run_times": {"this_calculation": ["The learned potential PET-MAD, first guess at the structure, which DFT may not use (56 atoms): 25 s on 4 vCPUs (AMD EPYC).", "r²SCAN+D4 single point, 2 runs (56 atoms): 36 s (3×3×3 k-mesh, spin-polarised) and 54 s (72 k-points) on 16 vCPUs.", "r²SCAN+D4 relaxation (56 atoms, 3×3×3 k-mesh, 5 steps): 43 s on 16 vCPUs (AMD EPYC).", "r²SCAN+D4 single point with band energies, 2 runs (56 atoms, 3×3×3 k-mesh): 26 s (bands at 15 k-points) and 52 s (bands at 48 k-points) on 16 vCPUs (AMD EPYC).", "Together these used 58 vCPU-minutes."]}}